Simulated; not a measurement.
{"formula": "YBiS3", "space_group": "P2_1/m", "property": "orbital make-up of the electronic states", "method": {"name": "r²SCAN+rVV10, with Löwdin's projections of the states", "program": "our DFT code", "known_error": "In our tests on 61 crystals, our DFT code and VASP agreed within 0.05 eV on a centre and 1 point on a share nine times in ten, but another choice of orbitals often changes a share by 10 to 60% of itself, and typically moves a centre by 0.1 eV, or by 0.3 for an early metal's d and 0.7 for a metal's p."}, "notes": ["Our DFT code projects the states on free atoms' orbitals, made orthogonal by Löwdin's method, and our own script averages over energy, so counts and shares are approximate.", "A shell's centre is the mean energy of the middle 80% of its filled states, over all its element's atoms, and its marks are the means around their 10% and 90% points. Its count includes its share of the bonds, so a formally empty shell has one too.", "Energies are from the valence-band top, and states are counted down to −17 eV. A shell may have gaps between its marks, so its centre is a mean and needn't be a level. Weight in a distant band can pull a mark far out, and the centre too.", "The shares of the highest filled and the lowest empty state are means over any states that are degenerate with them. Those within 0.3 eV can differ, since a flatter band nearby can outweigh that state.", "The rest of the states lies in shells that aren't named, such as most elements' outer s, or in no orbital, as between the atoms. Most metals' empty p shells aren't projected on, so their neighbours' counts and shares take in part of that weight.", "The d shell of Y is wide enough to take in part of the neighbours' states, so its weight in the filled states can be too high.", "These states are calculated without spin–orbit coupling, which would split Bi 6p.", "The remaining notes are on the crystal's structure and ground state.", "Without spin–orbit coupling, the gap in r²SCAN+rVV10 of a compound of Pb, Bi or Po can be far wider than the real one, as it is in PbTe and Bi₂Te₃.", "With spin–orbit coupling a gap in r²SCAN+rVV10 is usually too narrow, so it needn't be nearer the real one than the gap without."], "values": {"filled_shells": {"Y 4d": {"electrons_per_atom": 1.7, "centre_eV": null, "lower_mark_eV": null, "upper_mark_eV": -1.1}, "Bi 6s": {"electrons_per_atom": 1.9, "centre_eV": -10.0, "lower_mark_eV": -13.5, "upper_mark_eV": -2.8}, "Bi 6p": {"electrons_per_atom": 2.2, "centre_eV": null, "lower_mark_eV": null, "upper_mark_eV": -1.8}, "S 3p": {"electrons_per_atom": 4.7, "centre_eV": -2.2, "lower_mark_eV": -4.0, "upper_mark_eV": -0.9}}, "shares_within_0.3_eV_of_the_valence_band_top_percent": {"S 3p": 80, "Bi 6s": 11, "Y 4d": 5, "Bi 6p": 2, "the rest": 2}, "shares_within_0.3_eV_of_the_conduction_band_bottom_percent": {"Bi 6p": 51, "Y 4d": 17, "S 3p": 15, "Bi 6s": 1, "the rest": 16}, "shares_of_the_highest_filled_state_percent": {"S 3p": 83, "Bi 6s": 13, "Bi 6p": 2, "the rest": 2}, "shares_of_the_lowest_empty_state_percent": {"Bi 6p": 51, "S 3p": 20, "Y 4d": 12, "Bi 6s": 1, "the rest": 17}}, "structure": {"cell": {"a": 7.118, "b": 3.995, "c": 9.071, "beta": 90.48}, "sites": [["Y", "2e", 0.0751, 0.25, 0.1959], ["Bi", "2e", 0.4149, 0.25, 0.8017], ["S", "2e", 0.096, 0.25, 0.6577], ["S", "2e", 0.4174, 0.25, 0.3399], ["S", "2e", 0.7824, 0.25, 0.9899]], "relaxed_in": "r²SCAN+rVV10", "starting_structure": "a calculated one from the Alexandria database"}, "ground_state": {"method": "r²SCAN+rVV10", "program": "our DFT code", "energy_above_hull_meV_per_atom": 53, "magnetic_order": "none"}, "notes_on_the_results": {"notes": ["Part of Y 4d lies far down, among the s bands, which pull its lower mark down to −12.1 eV, and can pull its centre too, which comes out at −3.59 eV, so neither is given as a value.", "Part of Bi 6p lies far down, among the s bands, which pull its lower mark down to −12.0 eV, and can pull its centre too, which comes out at −4.34 eV, so neither is given as a value."]}, "run_times": {"this_property": ["Our DFT code, r²SCAN+rVV10 single point with density of states (10 atoms, 84 k-points, 672-point k-mesh for the density of states): 19 s on 16 vCPUs (AMD EPYC)."]}}